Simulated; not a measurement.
{"formula": "RhAsP", "space_group": "P2_1/c", "property": "refractive index and optical absorption", "method": {"name": "r²SCAN by independent particles, moved to HSE06's gap, without excitons, local fields, phonons or spin–orbit coupling", "program": "dft", "known_error": "In our tests on 54 crystals with direct gaps over 1.2 eV, it missed the refractive index measured below the gap by 3% on average, while Abbe numbers were about a quarter too high, and absorption near the edge was often only half the measured."}, "notes": ["The onsets share the error of HSE06's gap. In our tests on 13 compounds of Ru, Rh or Os without moments, to which it gave under 2.3 eV, HSE06's gap was always wider than the measured one, by 0.35 eV on average.", "Coordinates of k are in the reciprocal axes of the conventional cell."], "caution": "The crystal's structure or ground state is in some doubt; see the notes after the results.", "structure": {"cell": {"a": 5.92, "b": 5.962, "c": 6.033, "beta": 113.78}, "sites": [["Rh", "4e", 0.2382, 0.0067, 0.2139], ["As", "4e", 0.1673, 0.6243, 0.3114], ["P", "4e", 0.3435, 0.1254, 0.6265]], "relaxed_in": "r²SCAN", "starting_structure": "a guess, made by putting other elements into another crystal's structure, and relaxing or resizing it with learned potentials"}, "values": {"refractive_index_at_long_wavelengths": 4.55, "electronic_permittivity": 20.7, "refractive_index_at_589_nm": 4.73, "refractive_index_at_589_nm_by_polarisation": {"along b": 4.59, "at 17° from a": 4.57, "at 40° from c": 5.04}, "birefringence_at_long_wavelengths": 0.047, "birefringence_at_589_nm": 0.464, "abbe_number": null, "onset_of_direct_absorption_at_1_per_μm_eV": 1.13, "onset_above_band_gap_eV": 0.58, "onset_of_direct_absorption_at_10_per_μm_eV": 1.27, "direct_absorption_at_589_nm_per_μm": 32, "efficiency_of_an_ideal_solar_cell_0.5_μm_thick_by_direct_absorption_percent": 11.0}, "ground_state": {"method": "r²SCAN", "program": "dft", "energy_above_hull_meV_per_atom": 43, "magnetic_order": "none"}, "notes_on_the_results": {"notes": ["Every transition is moved up by 0.24 eV, which makes the least direct gap 0.68 eV, as in HSE06. The band gap in HSE06 is 0.54 eV, and without phonons nothing is absorbed between the two.", "The transition across r²SCAN's least direct gap, at the zone-boundary point k = (0.5, 0, 0), is forbidden or nearly so: its Kane energy 2|p|²/m is under 0.01 eV. The first transition at that point whose mean Kane energy is 1 eV or more lies 1.07 eV higher.", "Direct absorption that is under 1 per μm, but can still matter in a thick piece, begins at the least direct gap of 0.68 eV.", "The polarisations' onsets lie close together: their spread, from where one reaches 1 per μm to where all do, is 0.04 eV.", "Up to 8 eV, the mean ε₂, smoothed, has a peak of 27 at 3.9 eV.", "Light of 589 nm lies above the direct gap, so the index there is the real part of a complex one, which we haven't tested and which can change fast with the wavelength. The mean index doesn't rise from 656 nm to 486, where it is 4.82 and 4.75, so it has no Abbe number.", "Sunlight (AM1.5G) offers 65.1 mA/cm² above the band gap of 0.54 eV, of which a film 500 nm thick on a mirror, with no reflection at its front, absorbs 44.2 by direct transitions. With only the radiative loss of a perfect absorber with that gap, a film's efficiency would be 11.0%.", "The remaining notes are on the crystal's structure and ground state.", "Another structure of this formula, one from Alexandria in space group P2_1, lies 31 meV per atom below the crystal.", "In r²SCAN, a gap as narrow as this crystal's is often half the real one, or less."]}, "run_times": {"this_property": ["HSE06 single point with band energies, 2 runs (12 atoms, 80 k-points): 42 s (bands at 5 k-points) and 44 s (bands at 7 k-points) on 16 vCPUs (AMD EPYC).", "r²SCAN single point with independent-particle optics, 2 runs (12 atoms, 180 k-points): 40 s (1 k-point for the optics, 35 empty bands) and 21 min (61 empty bands) on 4 vCPUs (AMD EPYC).", "Together these used 1.9 vCPU-hours."]}}